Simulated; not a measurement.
{"formula": "NbTe4", "space_group": "P4/ncc", "property": "surface energy and work function", "of": {"face": "(1 0 0)", "termination": "2 Te, with Te at 0.24 Å beneath it as cut"}, "method": {"name": "r²SCAN+rVV10 on a slab", "program": "dft", "known_error": "In our r²SCAN tests, work functions were 0.2 eV too low on average and up to 0.7 (37 faces of 16 crystals), and five elements' mean surface energies within 21% of measurement; compounds' are untested."}, "notes": ["The surface stress is rough: in our test on one face of a metal, it went from 0.8 to 1.9 N/m with the mesh and the thickness.", "The cut parts a slightly buckled plane of atoms, and a face that ends in the whole plane can have very different values.", "The cut breaks 6.2 Te–Te (2.92 to 2.97 Å) bonds per nm², for the two new faces together.", "The slab is bare and stoichiometric. A learned potential (PET-OMat) chose its cut and starting positions, from which r²SCAN+rVV10 relaxed it. A reconstruction may have been missed, and no other thickness was tried.", "The values leave out spin–orbit coupling."], "caution": "Some of these results are doubtful; see the notes after them.", "values": {"surface_energy_J_per_m2": 0.34, "work_function_eV": 3.91, "tensile_surface_stress_averaged_over_directions_N_per_m": -0.1, "outer_atoms_move_out_from_slab_middle_A": {"Te": -0.07}}, "structure": {"origin_choice": 2, "cell": {"a": 9.265, "c": 20.74}, "sites": [["Nb", "4c", 0.25, 0.25, 0.069], ["Nb", "4c", 0.25, 0.25, 0.2638], ["Nb", "4c", 0.25, 0.25, 0.4155], ["Te", "16g", 0.0062, 0.1653, 0.3354], ["Te", "16g", 0.011, 0.1569, 0.9969], ["Te", "16g", 0.0342, 0.1529, 0.6662]], "relaxed_in": "r²SCAN+rVV10", "starting_structure": "a calculated one from the Open Quantum Materials Database", "slab": {"atoms": 120, "thickness_A": 18.5, "surface_cell": {"a": 9.26, "b": 20.74, "gamma": 90.0}}}, "ground_state": {"method": "r²SCAN+rVV10", "program": "dft", "energy_above_hull_meV_per_atom": 0, "magnetic_order": "none"}, "notes_on_the_results": {"notes": ["The atoms of so soft a crystal can stay where the learned potential left them, with forces under the limit, so the outer atoms' moves are unsure."]}, "run_times": {"this_property": ["The learned potential PET-OMat, first guess at the structure, which DFT may not use (60 atoms): 8 s on 4 vCPUs (Intel Xeon).", "The learned potential PET-OMat, screening and relaxations of candidate slabs, 6 runs: from 10 s (at most 112 atoms) to 5.6 min (at most 129 atoms, 7 faces) on 16 vCPUs, summing to 11 min.", "r²SCAN+rVV10 relaxation in a fixed cell (120 atoms, 6 k-points, cell with vacuum, 7 steps): 5.0 min on 16 vCPUs (AMD EPYC).", "r²SCAN+rVV10 relaxation in a fixed cell, 2 runs (120 atoms, 8 k-points, cell with vacuum): 14 s (6 steps) and 16 s (7 steps) on one H100 GPU.", "r²SCAN+rVV10 single point, 5 runs: from 5 s (60 atoms, 150 k-points) to 12 s (120 atoms, 18 k-points, cell with vacuum) on one H100 GPU, summing to 38 s.", "r²SCAN+rVV10 single point (120 atoms, 18 k-points, cell with vacuum): 5.2 min on 16 vCPUs (AMD EPYC).", "r²SCAN+rVV10 relaxation in a fixed cell (120 atoms, 8 k-points, cell with vacuum, 6 steps): 5.3 min on 16 vCPUs (AMD EPYC).", "r²SCAN+rVV10 single point (120 atoms, 18 k-points, cell with vacuum): 4.5 min on 16 vCPUs (AMD EPYC).", "Together these used 8.4 vCPU-hours and 67 s of an H100.", "These runs were for 4 cuts of its faces together."]}}